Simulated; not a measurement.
{"formula": "Ba3Al3Si2", "space_group": "Cmcm", "property": "optical response and colour of a metal", "method": {"name": "r²SCAN", "program": "dft", "known_error": "In our tests on 21 metals, its reflectance near 633 nm missed the measured one by 4 percentage points in the median, but by 19 to 28 in copper, TiN and AuAl₂, and in an earlier test by 38 in VN."}, "notes": ["The spectrum is that of independent particles, without local fields or spin–orbit coupling. The free electrons' damping isn't calculated, but taken as 0.1 eV. The transitions between bands are smeared by 0.1 eV, and their lifetimes, which would smooth peaks and dips, are left out.", "A reflectance is a flat surface's at normal incidence, and the colour is that of its mirror reflection in daylight. They and ε are means over polarisations. The film is free-standing and has that mean ε, and the sunlight is AM1.5G. The sphere is far smaller than the wavelength, and a value for a range is a mean over photon energy. The dip is the lowest clear local minimum from 390 to 750 nm, and its place is only rough.", "The lowest plasmon is taken as the first energy at which ε₁ rises through zero with an ε₂ under 2, or under 5 if that zero is sharp. The strongest peak of energy loss can lie far higher. Over 8 eV ε₁ often grazes zero, so the plasmon can be many eV wide, and another zero could have counted. Its energy hasn't been tested against measurement."], "values": {"unscreened_plasma_energy_of_free_electrons_eV": 2.03, "least_unscreened_plasma_energy_over_polarisations_eV": 1.19, "polarisation_of_plasmon_and_onset": "along a", "lowest_plasmon_eV": 10.85, "interband_onset_eV": null, "reflectance_percent": {"450 nm": 41, "550 nm": 42, "633 nm": 43, "650 nm": 43}, "permittivity_at_633_nm": {"ε1": 5.6, "ε2": 14}, "dip_in_reflectance": {"wavelength_nm": 450, "reflectance_percent": 41}, "interband_ε2": {"0.5 eV": 21, "0.75 eV": 24, "1 eV": 20, "1.25 eV": 15, "1.5 eV": 13, "2 eV": 14, "3 eV": 14, "5 eV": 6.6}, "colour_CIELAB": {"L*": 71, "a*": 1, "b*": 1, "C*": 1}, "sunlight_absorbed_by_an_opaque_piece_percent": 55, "daylight_through_a_10_nm_film_percent": 33, "width_of_hyperbolic_range_eV": 0.22, "absorption_of_a_small_sphere_in_water_um2_per_um3": {"400 to 700 nm": 15, "700 to 1350 nm": 6.5}, "mean_interband_ε2_from_800_to_2500_nm": 19}, "structure": {"cell": {"a": 4.313, "b": 13.043, "c": 16.997}, "sites": [["Ba", "4c", 0, 0.0148, 0.25], ["Ba", "8f", 0, 0.3325, 0.0943], ["Al", "4c", 0, 0.7306, 0.25], ["Al", "8f", 0, 0.0656, 0.0555], ["Si", "8f", 0, 0.3751, 0.6193]], "relaxed_in": "r²SCAN", "starting_structure": "a calculated one from the Alexandria database"}, "ground_state": {"method": "r²SCAN", "program": "dft", "energy_above_hull_meV_per_atom": 46, "magnetic_order": "none"}, "notes_on_the_results": {"notes": ["The free electrons' plasma energy is 2.03 eV (3.0 along a, 1.4 along b and 1.2 along c). The plasmon is given for light polarised along a, where the crystal conducts best. That polarisation's ε₁ first rises through zero at 0.69 eV, but with an ε₂ of 11 that is too damped to count as a plasmon. The lowest zero that is sharp, or has little loss, is the plasmon at 10.85 eV.", "Up to 8 eV, the mean ε₂ of the transitions between bands has a local peak of 25 at 0.8 eV. For light polarised along a, the ε₂ of the transitions between bands is already over 1 at 0.3 eV, the lowest energy that is looked at, so no onset is given. A clear window, in which it stays under 1 just above the plasmon, is looked for only where the plasmon lies under 5 eV.", "At 633 nm, by axis, ε is 3.8 + 20i along a, 8.5 + 11i along b and 4.4 + 12i along c. Depending on the polarisation, it reflects 51% along a, 38% along b and 41% along c, a contrast of 12 points by the unrounded values.", "The absorption of a small sphere of it in water has no strong, clear peak between 0.5 and 5 eV, but rises to 84 μm² per μm³ by 5 eV. The sphere's plasmon needs ε₁ near −3.5 and a small ε₂.", "From 0.3 eV, the lowest energy that is looked at, to 0.52 eV the crystal is hyperbolic: ε₁ is negative for one polarisation and positive for another, and in both larger in size than ε₂. The loss matters least at 0.33 eV, where ε is −53 + 39i along a, 6.3 + 26i along b and 33 + 25i along c. Its upper end is set by the negative ε₁, and just beyond it ε is −16 + 16i along a."]}, "run_times": {"this_property": ["r²SCAN single point with independent-particle optics (16 atoms, 180 k-points, 208 bands, k·p interpolation between the k-points): 73 s on 16 vCPUs (AMD EPYC)."]}}